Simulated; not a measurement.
{"material": "amorphous Sn₆₉In₂₄Al₇ oxide", "nominal_atomic_percent": {"Al": 2.46, "In": 8.44, "O": 64.85, "Sn": 24.25}, "how_its_cells_were_made": "The learned potential PET-MAD-S 1.6 cooled 6 melts of about 100 atoms (starting temperature 3500 to 4100 K) at 78 to 240 K/ps, with its pressure corrected to DFT's, to 45% of their starting temperature, and then to 300 K in a few ps. VASP, in r²SCAN+rVV10 without spin, then relaxed each glass's atoms and volume at 0 K. Springs kept the hot anions from pairing. So fast a quench leaves more disorder than a real glass has, and the composition may really crystallise or unmix.", "cell": "Number 3 of 6. One cell's values scatter about the glass's.", "atoms_in_the_cell": {"Al": 2, "In": 8, "O": 63, "Sn": 24}, "structure": {"method": "A learned potential's quench, last relaxed in r²SCAN+rVV10 by our DFT code.", "cubic_cell_side_angstrom": 10.739, "positions_angstrom": {"Al": [[4.84, 5.69, 0.67], [8.37, 0.45, 5.1]], "In": [[1.77, 5.37, 7.76], [0.99, 7.04, 3.87], [2.81, 3.52, 4.91], [5.31, 2.43, 10.44], [1.97, 3.86, 0.32], [9.77, 7.53, 8.49], [7.14, 8.17, 6.24], [10.6, 2.38, 6.38]], "O": [[8.6, 6.02, 7.5], [3.07, 5.62, 0.86], [7.59, 8.37, 2.67], [9.55, 3.7, 4.96], [6.11, 1.18, 8.81], [5.85, 7.41, 4.67], [1.56, 10.68, 10.72], [5.47, 9.04, 9.8], [0.67, 7.0, 7.19], [7.12, 10.48, 0.36], [3.3, 5.09, 6.33], [0.77, 8.81, 5.11], [10.11, 0.62, 5.45], [3.94, 2.18, 6.49], [4.2, 4.94, 3.89], [6.86, 4.62, 4.12], [5.86, 6.69, 7.35], [3.06, 7.48, 4.13], [5.72, 6.77, 1.78], [5.17, 9.43, 2.26], [4.33, 0.84, 0.73], [8.54, 5.35, 2.35], [0.08, 7.3, 10.36], [8.38, 6.7, 4.95], [2.98, 6.34, 9.14], [8.25, 0.27, 3.25], [8.2, 2.61, 0.03], [5.54, 6.29, 9.89], [2.58, 10.4, 6.15], [9.79, 2.26, 2.36], [5.27, 4.06, 1.13], [8.43, 9.41, 5.19], [0.9, 1.17, 7.91], [4.12, 2.34, 3.59], [6.44, 3.66, 9.22], [5.82, 9.64, 7.24], [10.68, 4.78, 1.12], [8.13, 7.81, 0.1], [7.97, 8.53, 8.18], [3.69, 0.49, 8.48], [3.55, 7.83, 6.72], [8.64, 5.39, 10.03], [1.65, 7.74, 1.94], [5.37, 0.01, 4.68], [0.78, 4.63, 9.45], [2.73, 8.82, 8.92], [3.36, 3.07, 9.65], [1.79, 2.61, 1.94], [2.85, 10.47, 3.14], [3.55, 8.46, 0.51], [7.45, 1.46, 6.14], [8.7, 0.59, 8.63], [10.01, 7.51, 2.72], [9.32, 3.2, 7.99], [6.88, 4.11, 6.9], [0.25, 10.37, 2.92], [0.28, 2.17, 10.37], [9.77, 0.08, 0.61], [0.11, 9.36, 8.28], [1.36, 2.05, 4.7], [6.37, 1.88, 2.26], [1.02, 4.98, 3.94], [1.53, 3.49, 6.93]], "Sn": [[7.47, 2.36, 7.91], [4.77, 0.6, 2.87], [3.47, 10.26, 10.2], [3.35, 8.6, 2.55], [7.14, 6.52, 3.34], [10.24, 4.06, 3.0], [6.51, 8.6, 0.95], [1.69, 8.77, 7.06], [5.51, 3.63, 3.07], [8.25, 4.91, 5.78], [4.48, 7.62, 8.54], [10.58, 0.3, 9.39], [4.28, 6.44, 5.34], [7.07, 10.14, 8.97], [9.27, 9.24, 3.35], [2.63, 2.16, 8.04], [0.63, 1.09, 1.48], [1.26, 0.06, 4.62], [6.98, 5.48, 8.66], [4.57, 0.27, 6.45], [8.19, 1.21, 1.42], [9.42, 6.51, 0.91], [9.75, 3.69, 9.98], [2.03, 7.18, 0.01]]}}, "density": {"method": "The volume that VASP's r²SCAN+rVV10 gave after the learned potential's quench.", "known_error": "It was 4% from the measured density (root mean square) in 45 oxide glasses and dense films.", "g_per_cm3": 6.48}, "thermal_conductivity": {"method": "Calculated by the harmonic theory of Allen and Feldman, in r²SCAN+rVV10 without spin, by our plane-wave PAW DFT code. That relaxed the cell's atoms again at its volume, to 0.003 eV/Å, and found its force constants by perturbation theory, at 500 eV and Γ. They were interpolated to 4×4×4 wavevectors, with the long-ranged forces of the Born charges. A mode's diffusivity sums its couplings to the others by the heat flux, and we gave that sum's delta function a Gaussian's standard deviation of 1.1 meV, which is four spacings of the lower half of the modes. The modes have Bose–Einstein statistics, and the structure is frozen at every temperature. Anharmonicity, the long free paths of sound waves, any electrons' heat and a film's interfaces are left out.", "known_error": "It usually reads low, and it failed its check on films. For about 55 bulk oxide glasses at room temperature, it gave a median 0.8 of the measured value, and 0.65 to 1.1 for eight in ten. About a quarter of those were measured as diffusivities, which we multiplied by our own heat capacities. For 19 oxide and nitride films the median was 0.8 too, but that range was 0.5 to 1.6, and it predicted the changes between one laboratory's films no better than assuming none. In–Zn and In–Ga–Zn oxides read 0.45 to 0.75, and no oxide of Hf or Zr could be checked. Other temperatures are nearly unchecked, and the cold values can be much lower still, as Si₃N₄'s was at 100 K.", "cautions": ["Some of these results are doubtful; see the notes after them."], "at_300_k_w_per_m_k": 0.838, "along_x_y_and_z_at_300_k_w_per_m_k": [0.816, 0.86, 0.837], "by_temperature_w_per_m_k": {"100 K": 0.454, "150 K": 0.602, "200 K": 0.708, "250 K": 0.784, "300 K": 0.838, "400 K": 0.904, "500 K": 0.941, "600 K": 0.963}, "notes_on_the_results": {"cautions": ["In this cell, some interpolated modes away from Γ are imaginary, and are left out."]}}, "dielectric_response": {"method": "Perturbation theory in r²SCAN+rVV10 by our DFT code, on a shifted 2×2×2 mesh, with the ions' part from the harmonic modes at Γ. One soft mode can dominate that part in a cell.", "known_error": "These weren't themselves checked against measurements. In 356 oxide cells both constants were a median 2% above those of a method in VASP, whose static constant erred by about 25% against measured oxides. That one was 1.6 to 1.8 times too high for five of nine films with much La or Zr, and only 0.4 to 0.6 of the four highest measured constants, those of Nb₂O₅, SrTa₂O₆, LaLuO₃ and a bismuth borate.", "electronic_dielectric_constant": 4.29, "static_dielectric_constant": 16.0, "mean_born_charges_e": {"Al": 2.89, "In": 3.41, "O": -2.08, "Sn": 4.07}}, "notes_on_the_results": {"remarks": ["1 of the 6 melts showed Bragg peaks at first, and ended amorphous only when cooled again, faster."]}, "run_times": ["r²SCAN+rVV10 relaxation, perturbation theory with a field and Allen–Feldman sums in our DFT code (97 atoms): 628 s on 16 vCPUs (AMD EPYC)."]}